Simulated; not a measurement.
{"step": "CHNH2* → CNH2* + H*", "face": "Al₃Sc(111)", "about": "Part of a network of reactions for the thermal atomic layer deposition of Al3Sc on itself. The slab was cut from the crystal at rev-vdW-DF2's lattice (a = 4.094 Å), and is 7.3 Å thick, with its lowest 50% of atoms held and Al and Sc outermost. In rev-vdW-DF2 it had the lowest surface energy of 9 endings of 5 low-index faces that aren't polar, each in its smallest cell, at chemical potentials midway between those of the film's equilibria with its two neighbouring solids. In rev-vdW-DF2's tests of this slab with Cl, CO and an adatom, a finer k-mesh than the energies' moved an energy of adsorption by up to 0.03 eV (2.3%), a wider cell (where the site was the same) by 0.04 eV (2.8%), and more held layers by 0.11 eV (7.6%), where the percentages are of those energies' mean size.", "method": "Plane-wave PAW DFT in our DFT code. rev-vdW-DF2 made the structures and vibrations, from starts that learned potentials proposed, and r²SCAN+rVV10, optB88-vdW and RPBE are single points on those structures. optB88-vdW is close kin to rev-vdW-DF2, so their agreement shows little, and RPBE has no dispersion, so it binds large fragments too weakly. A star marks what is adsorbed. Each fragment is alone in its cell on a clean face, where a film that grows is crowded and rough. Energies are electronic, with no zero-point energy unless they say so. The slab is Al48Sc16, with its lowest 32 atoms held, in a cell of 1.16 nm² by 25 Å, with a dipole correction. Its k-mesh is 2×2 shifted for structures and 3×3 shifted for energies, which are extrapolated from a Gaussian smearing of 0.2 eV. Each energy had a search for lower electronic states. rev-vdW-DF2's also tested for a magnet, and the other methods have spin only where it found one. Wavenumbers are with the slab held still, so by the reduced mass the stretch of a bond to one of its atoms is too low, by up to about half where that atom is much the lighter. Reactants and products are each at their lowest found, and apart, from runs that aren't among those timed here. Atoms count as bonded within 1.22 times the sum of their covalent radii plus 0.1 Å, and hollows of different stacking aren't told apart.", "search": "The learned potential PET-MAD began 18 scans and 40 guesses with the bonds half made, and refined the lowest, which it also tried at 24 other places. Another learned potential climbed from 32 copies of the lowest tops. DFT tried 3 of the lowest paths, and a lower one may exist. Moves between sites and conformers are taken to be faster than the step. One calculator jumped between all these structures, which is the likely cause of any warning on its trajectory's energy.", "known_errors": ["Against 15 barriers of small molecules on Ru, Rh, Ir and NiAl, derived from measurements (three are those of functionals that match molecular beams, one of them RPBE), the mean absolute error was 0.41 eV (46% of the mean size) in rev-vdW-DF2, 0.50 (55%) in r²SCAN+rVV10, 0.35 (39%) in optB88-vdW and 0.16 (18%) in RPBE. On average rev-vdW-DF2 put the 7 from the gas 0.56 eV (77%) too low, the 5 splittings on the surface 0.29 eV (31%) too low and the 3 recombinations 0.28 eV (22%) too high. In rev-vdW-DF2, 29 differences between them of over 0.2 eV (0.87 on average) were 58% off, and 86% had the right sign. So rev-vdW-DF2 missed our pass mark (0.2 eV and 25%, with differences under 50% off and 85% right in sign). RPBE met it. Trends between faces are barely tested. No measured case had a halogen, a precursor or a large ligand, or was on Mo or a silicide.", "A random 162 steps were searched again on PET-MAD alone, about three times as hard and from another seed. In rev-vdW-DF2 its top was over 0.1 eV lower (about 14% of a typical barrier) in 24, and that much higher in 11. Only 10 of the lower ones were converged saddles that lead to the products, and those were at most 0.5 eV lower.", "As a test of the program alone, VASP made r²SCAN+rVV10 single points on the same structures for 1099 steps of smaller fragments without spin. Its barriers differed from our DFT code's by a mean 0.004 eV (0.6% of their mean size), and by at most 0.03."], "outcome": "The top is a saddle that was converged on DFT's forces, with a negative curvature along its mode. DFT relaxations from its two sides gave the structures before and after it. Those could stop at 0.05 eV/Å, so either may be a shelf and no true minimum.", "top_above_the_reactants_eV": {"rev-vdW-DF2": 1.31, "r²SCAN+rVV10": 1.43, "optB88-vdW": 1.32, "RPBE": 1.26, "range": "0.17 eV, 13% of their mean size (0.12 eV without RPBE)"}, "reaction_energy_eV": {"rev-vdW-DF2": 0.47, "r²SCAN+rVV10": 0.53, "optB88-vdW": 0.42, "RPBE": 0.55, "range": "0.13 eV, 26% of their mean size (0.11 eV without RPBE)", "signs": "agree"}, "rates": {"about": "By transition-state theory, at kT/h over the highest in free energy of the top and the two sides, with no tunnelling, diffusion or count of equivalent paths. Where two fragments meet, a constant is per site, and is to be multiplied by both coverages. The adsorbate's atoms vibrate harmonically on a rigid slab, with imaginary modes and those under 50 cm⁻¹ raised to that, which understates the entropy of what is loosely bound.", "°C": [200, 300, 400], "forward": {"rev-vdW-DF2_zero_point_change_to_the_top_eV": -0.17, "rev-vdW-DF2_prefactor_over_the_top_at_300_°C_per_s": "3.3e+13", "log10_rate_constant_per_s": {"rev-vdW-DF2": [1.4, 3.6, 5.1], "r²SCAN+rVV10": [0.1, 2.5, 4.2], "optB88-vdW": [1.2, 3.5, 5.0], "RPBE": [1.8, 3.9, 5.4], "range": [1.7, 1.4, 1.2], "range_without_RPBE": [1.3, 1.1, 0.9]}}, "backward": {"rev-vdW-DF2_zero_point_change_to_the_top_eV": -0.06, "rev-vdW-DF2_prefactor_over_the_top_at_300_°C_per_s": "4.2e+13", "log10_rate_constant_per_s": {"rev-vdW-DF2": [5.2, 6.7, 7.8], "r²SCAN+rVV10": [4.6, 6.2, 7.4], "optB88-vdW": [4.6, 6.2, 7.4], "RPBE": [6.5, 7.8, 8.8], "range": [1.9, 1.6, 1.4], "range_without_RPBE": [0.6, 0.5, 0.4]}}}, "in_rev-vdW-DF2": {"apart": {"CHNH2*": "C to 2 Al and 1 Sc; N to 1 Sc", "CNH2*": "C to 2 Al and 1 Sc; N to 1 Sc", "H*": "H to 2 Al and 1 Sc"}, "along_the_path": {"before": {"eV_against_the_top_on_the_structures_mesh": -0.62, "parting_C1–H2_Å": 1.13, "bonded": "C to 2 Al and 1 Sc; H to 1 Sc"}, "top": {"eV_against_the_top_on_the_structures_mesh": 0.0, "parting_C1–H2_Å": 1.61, "bonded": "C to 1 Al and 1 Sc; H to 1 Al and 1 Sc"}, "after": {"eV_against_the_top_on_the_structures_mesh": -0.34, "parting_C1–H2_Å": 2.95, "bonded": "C to 2 Al and 1 Sc; H to 2 Al and 1 Sc"}}, "at_the_top": {"bonds_to_the_slab_Å": {"C1–Al(s)": [2.08], "C1–Sc(s)": [2.13], "H2–Al(s)": [1.89], "H2–Sc(s)": [1.95]}, "own_bonds_Å": {"C1–N3": 1.34, "N3–H4": 1.02, "N3–H5": 1.02}, "bader_charge_e": -1.36, "bader_charges_e": {"C1": -0.48, "H2": -0.49, "N3": -1.15, "H4": 0.38, "H5": 0.38}, "work_function_eV": {"clean": 4.43, "with_it": 3.87}, "d_band_centre_of_the_bonded_atoms_when_clean_eV": 1.95, "largest_move_of_a_slab_atom_Å": 0.14, "wavenumbers_cm-1": "685i 76 158 339 367 382 457 518 785 1114 1282 1333 1593 3345 3441", "structure_Å": "C1 0.00 0.00 1.40; H2 -0.96 1.27 1.15; N3 -0.09 -0.46 2.65; H4 0.34 0.04 3.43; H5 -0.60 -1.31 2.90; Sc(s) 0.52 1.42 -0.11; Al(s) -0.92 -1.17 -0.06; Al(s) -2.41 1.50 -0.05"}}, "run_times": ["a search for a fragment's poses with the learned potential PET-MAD (69 atoms): 180 s on 16 vCPUs (AMD EPYC).", "a search for a step's saddles with the learned potential PET-MAD (69 atoms): 797 s on 16 vCPUs (AMD EPYC).", "rev-vdW-DF2 search for a saddle and its ends in our DFT code, with the learned potential PET-MAD choosing the steps (69 atoms): 645 s on 16 vCPUs (AMD EPYC).", "rev-vdW-DF2 relaxation of a slab in our DFT code (64 atoms): 17 s on 16 vCPUs (AMD EPYC).", "rev-vdW-DF2 single point on a slab in our DFT code, with a search for lower electronic states, 3 runs (64 to 69 atoms): 14 to 227 s each on 16 vCPUs (AMD EPYC, Intel Xeon).", "r²SCAN+rVV10 single point on a slab in our DFT code, with a search for lower electronic states, 2 runs (64 to 69 atoms): 59 to 97 s each on 16 vCPUs (AMD EPYC).", "optB88-vdW single point on a slab in our DFT code, with a search for lower electronic states, 2 runs (64 to 69 atoms): 23 to 73 s each on 16 vCPUs (AMD EPYC, Intel Xeon).", "RPBE single point on a slab in our DFT code, with a search for lower electronic states, 2 runs (64 to 69 atoms): 12 to 28 s each on 16 vCPUs (AMD EPYC).", "searches for saddles and their ends with a learned potential, and not DFT (69 atoms): 18 s on one shared H100.", "rev-vdW-DF2 force constants of an adsorbate by finite differences in our DFT code (69 atoms): 429 s on 16 vCPUs (AMD EPYC)."]}